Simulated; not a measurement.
{"formula": "NaPb2CeS4", "space_group": "P2/m", "property": "orbital make-up of the electronic states", "method": {"name": "r²SCAN+rVV10, with Löwdin's projections of the states", "program": "our DFT code", "known_error": "In our tests on 61 crystals, our DFT code and VASP agreed within 0.05 eV on a centre and 1 point on a share nine times in ten, but another choice of orbitals often changes a share by 10 to 60% of itself, and typically moves a centre by 0.1 eV, or by 0.3 for an early metal's d and 0.7 for a metal's p."}, "notes": ["Our DFT code projects the states on free atoms' orbitals, made orthogonal by Löwdin's method, and our own script averages over energy, so counts and shares are approximate.", "A shell's centre is the mean energy of the middle 80% of its filled states, over all its element's atoms, and its marks are the means around their 10% and 90% points. Its count includes its share of the bonds, so a formally empty shell has one too.", "Energies are from the valence-band top, and states are counted down to −12 eV, or −17 for Pb 6s, Pb 6p, Ce 5d and S 3p. A shell may have gaps between its marks, so its centre is a mean and needn't be a level. Weight in a distant band can pull a mark far out, and the centre too.", "The shares of the highest filled and the lowest empty state are means over any states that are degenerate with them. Those within 0.3 eV can differ, since a flatter band nearby can outweigh that state.", "The rest of the states lies in shells that aren't named, such as most elements' outer s, or in no orbital, as between the atoms. Most metals' empty p shells aren't projected on, so their neighbours' counts and shares take in part of that weight.", "The d shell of Ce is wide enough to take in part of the neighbours' states, so its weight in the filled states can be too high.", "These states are calculated without spin–orbit coupling, which would split Ce 4f and Pb 6p, and could mix or swap the make-up of the band edges.", "The remaining notes are on the crystal's structure and ground state.", "r²SCAN leaves the 4f electron of trivalent Ce at the Fermi level, which can make an insulator a metal. A partly filled 4f shell has several states in r²SCAN, and a calculation can end in one that is up to 0.1 eV per atom above the lowest.", "The ground state's band edges weren't searched for again with spin–orbit coupling, so its gap with that may be too wide. The ground state's two gaps alone don't show whether spin–orbit coupling has inverted the bands.", "With spin–orbit coupling a gap in r²SCAN+rVV10 is usually too narrow, unless the bands are inverted, so it needn't be nearer the real one than the gap without.", "r²SCAN+rVV10 can choose the wrong magnetic order, or give one to a crystal that really has none."], "caution": "The crystal's structure or ground state is in some doubt; see the notes after the results.", "values": {"filled_shells": {"Pb 6s": {"electrons_per_atom": 2.0, "centre_eV": -7.74, "lower_mark_eV": -10.1, "upper_mark_eV": -1.8}, "Pb 6p": {"electrons_per_atom": 1.5, "centre_eV": null, "lower_mark_eV": null, "upper_mark_eV": -2.8}, "Ce 5d": {"electrons_per_atom": 1.7, "centre_eV": null, "lower_mark_eV": null, "upper_mark_eV": -2.0}, "Ce 4f": {"electrons_per_atom": 1.2, "centre_eV": -0.28, "lower_mark_eV": -2.5, "upper_mark_eV": 0.0}, "S 3p": {"electrons_per_atom": 4.7, "centre_eV": -3.07, "lower_mark_eV": -4.9, "upper_mark_eV": -1.7}}, "shares_within_0.3_eV_of_the_valence_band_top_percent": {"Ce 4f": 99}, "shares_within_0.3_eV_of_the_conduction_band_bottom_percent": {"Ce 4f": 81, "Ce 5d": 8, "Pb 6p": 6, "S 3p": 2, "the rest": 3}, "shares_of_the_highest_filled_state_percent": {"Ce 4f": 100}, "shares_of_the_lowest_empty_state_percent": {"Ce 4f": 67, "Ce 5d": 16, "Pb 6p": 12, "S 3p": 1, "the rest": 4}}, "structure": {"cell": {"a": 7.063, "b": 4.166, "c": 7.253, "beta": 108.73}, "sites": [["Na", "1a", 0, 0, 0], ["Pb", "1f", 0, 0.5, 0.5], ["Pb", "1g", 0.5, 0, 0.5], ["Ce", "1e", 0.5, 0.5, 0], ["S", "2m", 0.2571, 0, 0.764], ["S", "2n", 0.2545, 0.5, 0.2406]], "relaxed_in": "r²SCAN+rVV10", "starting_structure": "a calculated one from the Alexandria database"}, "ground_state": {"method": "r²SCAN+rVV10", "program": "our DFT code", "energy_above_hull_meV_per_atom": 29, "magnetic_order": "antiferromagnetic", "kind_of_order_is_decided_in_this_method": false}, "notes_on_the_results": {"notes": ["Part of Pb 6p lies far down, among the s bands, which pull its lower mark down to −12.9 eV, and can pull its centre too, which comes out at −4.96 eV, so neither is given as a value.", "Part of Ce 5d lies far down, among the s bands, which pull its lower mark down to −12.9 eV, and can pull its centre too, which comes out at −4.61 eV, so neither is given as a value.", "The remaining notes are on the crystal's structure and ground state.", "The magnetic order is undecided, since the states that were compared may fill their orbitals differently.", "Beside the open 4f shell of trivalent Ce, the gap in r²SCAN+rVV10 usually opens at the 4f levels, and one of this size was typically a third of HSE06's in our tests."]}, "run_times": {"this_property": ["Our DFT code, r²SCAN+rVV10 single point with density of states (32 atoms, 84 k-points, 312-point k-mesh for the density of states, spin-polarised): 18 min on 16 vCPUs (Intel Xeon)."]}}